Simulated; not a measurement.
{"formula": "Li6WO6", "space_group": "R-3", "property": "relaxed structure and formation energy", "method": {"name": "r²SCAN", "program": "dft", "known_error": "On oxides and halides in our tests, it missed measured formation enthalpies by 0.07 eV per atom and volumes by 1% on average. Its competing phases and elements may have used any of our builds. Put on one zero, their energies agreed within 0.13 meV per atom in nine of ten, but about one magnetic run in fifty ended in another state."}, "notes": ["A learned potential took the relaxation's first steps, and DFT finished it. No distortion of lower symmetry was looked for, except any that an order of spins or orbitals brings, so the crystal may be unstable against one.", "The values with spin–orbit coupling rest on a further run, with no atom moved. All the others leave it out.", "The hull is built from a list of measured and predicted phases of these elements, in the same method. Most of those were relaxed by a learned potential and then loosely by DFT, which in a few left the potential's cell as it was.", "In our tests the cohesive energies of 22 transition metals missed by 0.4 eV per atom on average, and a compound carries its elements' errors in proportion.", "The formation energy is relative to bcc Li, bcc W and O₂ molecules.", "In a wide-gap oxide of Ti, V, Nb, Ta, Mo or W, the gap in r²SCAN is typically 0 to 15% below the measured edge of absorption, by our tests."], "values": {"formation_energy_eV_per_atom": -2.305, "energy_above_hull_meV_per_atom": 0, "cohesive_energy_eV_per_atom": 4.96, "band_gap_eV": 3.88, "gap_is_direct": false, "least_direct_gap_eV": 3.94, "density_g_per_cm3": 4.37, "volume_Å3_per_atom": 9.39, "magnetic_order": "none", "formation_energy_with_spin_orbit_eV_per_atom": -2.301, "band_gap_with_spin_orbit_eV": 3.81, "least_direct_gap_with_spin_orbit_eV": 3.87, "dimensions_of_bonding": 3, "is_polar": false, "nearest_neighbours_Å": {"Li–O": 1.93, "W–O": 1.93}, "neighbours": {"Li": "5 O (4 at 1.93 to 2.05 and 1 at 2.34 Å) [LiO₅ square pyramid]", "W": "6 O at 1.93 Å [WO₆ octahedron]", "O": "1 W at 1.93 Å and 5 Li (4 at 1.93 to 2.05 and 1 at 2.34 Å)"}, "shortest_distances_of_other_pairs_Å": {"Li–Li": 2.59, "Li–W": 2.83}, "lowest_mixture_of_other_formulas": [{"formula": "Li4WO5", "space_group": "P-1", "share_of_atoms": 0.769, "formation_energy_eV_per_atom": -2.394, "structure_is_by_analogy": true}, {"formula": "Li2O", "space_group": "Fm-3m", "share_of_atoms": 0.231, "formation_energy_eV_per_atom": -1.982, "structure_is_from": "the Materials Project"}], "energy_above_that_mixture_meV_per_atom": -6}, "structure": {"cell": {"a": 7.805, "c": 6.94}, "sites": [["Li", "18f", 0.0301, 0.2659, 0.6742], ["W", "3a", 0, 0, 0], ["O", "18f", 0.0601, 0.2256, 0.1594]], "relaxed_in": "r²SCAN", "before_relaxation": {"source": "a calculated one from the Open Quantum Materials Database", "space_group": "R-3", "cell": {"a": 7.819, "c": 6.859}, "sites": [["Li", "18f", 0.0361, 0.2633, 0.6729], ["W", "3a", 0, 0, 0], ["O", "18f", 0.0553, 0.2247, 0.164]]}}, "notes_on_the_results": {"notes": ["Through its 5 O, Li shares edges with 6 Li and 2 W, and corners with 8 Li (Li–O–Li 100 to 174°) and 1 W. Through its 6 O, W shares edges with 12 Li, and corners with 6 Li.", "Another structure of this formula, one from the Materials Project in space group R-3 too but with its atoms arranged differently, lies 62 meV per atom above the crystal.", "The relaxed crystal is itself among the listed phases, one from OQMD.", "No moments survive from a start with parallel spins.", "The band gap is indirect, from a point near k = (0.71, −0.08, 0.17) to the zone-boundary point k = (0.5, 0.5, 0). The least direct gap lies at a point near k = (0.4, 0.56, 0.03). Here k is in the reciprocal axes of the conventional cell."]}, "run_times": {"relaxation_and_ground_state": ["The learned potential PET-MAD, first guess at the structure, which DFT may not use (13 atoms): 17 s on 4 vCPUs (AMD EPYC).", "r²SCAN single point, 3 runs (13 atoms): from 3 s (54 k-points) to 7 s (325 k-points) on 4 vCPUs (AMD EPYC), summing to 15 s.", "r²SCAN relaxation (13 atoms, 100 k-points, 5 steps): 7 s on 4 vCPUs (AMD EPYC).", "r²SCAN single point with band energies, 3 runs (13 atoms, 100 k-points): from 4 s (bands at 28 k-points) to 7 s (bands at 92 k-points) on 4 vCPUs (AMD EPYC), summing to 16 s.", "r²SCAN+SOC single point with band energies (13 atoms, 54 k-points, bands at 11 k-points): 9 s on 16 vCPUs (AMD EPYC).", "Together these used 6.1 vCPU-minutes."]}}